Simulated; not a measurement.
{"formula": "TiIr4Zn2Ge", "space_group": "P4/mmm", "property": "band gap", "method": {"name": "HSE06, without phonons or spin–orbit coupling", "program": "dft", "known_error": "In our tests HSE06 closed several narrow gaps, of up to 0.3 eV, and an optical one of 0.75 eV. A zero can also be false where the real crystal has a lower symmetry."}, "values": {"band_gap_eV": 0.0, "band_gap_with_spin_orbit_eV": null}, "structure": {"cell": {"a": 4.233, "c": 6.192}, "sites": [["Ti", "1a", 0, 0, 0], ["Ir", "4i", 0, 0.5, 0.2571], ["Zn", "1b", 0, 0, 0.5], ["Zn", "1c", 0.5, 0.5, 0], ["Ge", "1d", 0.5, 0.5, 0.5]], "relaxed_in": "r²SCAN", "starting_structure": "a calculated one from the Open Quantum Materials Database"}, "ground_state": {"method": "r²SCAN", "program": "dft", "energy_above_hull_meV_per_atom": 35, "band_gap_eV": 0.0, "band_gap_with_spin_orbit_eV": 0.0, "magnetic_order": "none"}, "notes_on_the_results": {"notes": ["HSE06 with spin–orbit coupling wasn't run, since so plain a metal would have no gap with it either."]}, "run_times": {"this_property": ["HSE06 single point with band energies (8 atoms, 245 k-points, bands at 8 k-points): 24 s on 16 vCPUs (AMD EPYC)."]}}